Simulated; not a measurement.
{"formula": "RuRhPt", "space_group": "Imm2", "property": "plasma frequency and Fermi velocity", "method": {"name": "r²SCAN", "program": "The DFT code and BoltzTraP2 26.3.1", "known_error": "In our tests on 28 metals, its plasma frequencies missed the measured ones by 13% in the median and were mostly too high, most of all in the magnets Fe and FeSn, at 1.7 and 2.6 times the measured."}, "notes": ["BoltzTraP2 interpolated the bands from 5117 irreducible k-points. The sums over the Fermi surface are at 300 K, without spin–orbit coupling. The plasma frequency is Drude's, unscreened. All electrons are taken to have one mean free path λ, which isn't calculated. Correlations that make electrons heavier are left out."], "structure": {"cell": {"a": 2.711, "b": 3.835, "c": 8.152}, "sites": [["Ru", "2a", 0, 0, 0], ["Rh", "2a", 0, 0, 0.3418], ["Pt", "2a", 0, 0, 0.6684]], "relaxed_in": "r²SCAN", "starting_structure": "a calculated one from the Alexandria database"}, "values": {"plasma_frequency_eV": 6.82, "rms_fermi_velocity_1e5_m_per_s": 4.81, "resistivity_times_mean_free_path_1e-16_ohm_m2": 5.5, "lowest_plasma_frequency_eV": 6.4, "highest_plasma_frequency_eV": 7.44, "resistivity_times_mean_free_path_along_best_axis_1e-16_ohm_m2": 4.66, "resistivity_times_mean_free_path_along_worst_axis_1e-16_ohm_m2": 6.08}, "ground_state": {"method": "r²SCAN", "program": "dft", "energy_above_hull_meV_per_atom": 29, "magnetic_order": "none"}, "notes_on_the_results": {"notes": ["The plasma frequency is 7.44 eV along a, 6.58 along c and 6.40 along b, with a root mean square of 6.82. On their own k-mesh, these sums have 1.09 states per eV and atom at the Fermi level.", "The resistivity times λ is 4.66 × 10⁻¹⁶ Ω m² along a, 5.98 along b and 6.08 along c, with a harmonic mean of 5.50."]}, "run_times": {"this_property": ["r²SCAN single point with band energies, 8 runs (3 atoms, 1,080 k-points): from 11 s (bands at 320 k-points) to 92 s (bands at 1,705 k-points) on 4 vCPUs, summing to 7.0 min.", "r²SCAN single point with band energies (3 atoms, 1,080 k-points, bands at 2,002 k-points): 13 s on 16 vCPUs (Intel Xeon).", "BoltzTraP2, band interpolation and Boltzmann transport, 3 runs (3 atoms, 8 bands): from 14 s (290 irreducible k-points) to 36 s (2,002 irreducible k-points) on 4 vCPUs (Intel Xeon), summing to 68 s.", "BoltzTraP2, band interpolation and Boltzmann transport (3 atoms, 8 bands, 5,117 irreducible k-points): 98 s on 32 vCPUs (Intel Xeon).", "Together these used 88 vCPU-minutes."]}}